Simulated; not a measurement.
{"formula": "AgCu2NbSe4", "space_group": "P-42m", "property": "point defect", "of": {"defect": "Mg on Cu's site"}, "method": {"name": "DD-RSH-CAM supercell at one k-point, with the atoms held where r²SCAN+rVV10 left them after a search in PBEsol, and corrected for its size, with a higher spin's energy counted from its closed shell's by a second code", "program": "VASP 6.6.1, with our DFT code for the band gap and the permittivities, our DFT code for the energy of a higher spin against its closed shell, and pydefect 0.10.1 for the correction", "known_error": "Seventeen donors' levels were 0.19 eV from measured ones on average, but the six deeper than 0.1 eV were 0.4 off and the worst 1.7. None of those checks against measurement had a state whose energy was counted from its closed shell's by a second code, as one is here."}, "notes": ["Charges from +1 to −1 were calculated, in a supercell of 48 atoms whose images lie 10.0 Å apart. There, at one mean-value k-point, away from Γ, VASP relaxed ten defect structures with PBEsol, and then, with r²SCAN+rVV10, the best at each charge that the defect held. A relaxation stops, often at its first step in the second functional, once it is predicted to gain under 4 meV more in the first or 8 meV in the second, and that gain is counted. One that runs out of steps may have up to 50 meV left. The size correction (after Kumagai and Oba) uses a static permittivity of 6.4 to 7.2 by axis.", "The remaining notes are on the crystal's structure and ground state.", "r²SCAN+rVV10 puts Cu's and Ag's filled d levels too high, so such a compound's gap is typically 0.6 to 1.1 eV too narrow, and can close."], "structure": {"cell": {"a": 5.649, "c": 6.034}, "sites": [["Ag", "1a", 0, 0, 0], ["Cu", "2f", 0.5, 0, 0.5], ["Nb", "1c", 0, 0, 0.5], ["Se", "4n", 0.2566, 0.2566, 0.274]], "relaxed_in": "r²SCAN+rVV10", "starting_structure": "a calculated one, made by putting other elements into a structure from the Materials Project or the Crystallography Open Database and relaxing it with the learned potential PET-OMat"}, "values": {"host_band_gap_eV": 2.47, "stable_charges": [1, 0, -1], "further_charges_may_be_stable": true, "transition_levels": [{"charges": "+1/0", "above_valence_band_eV": 1.6, "below_conduction_band_eV": 0.87}, {"charges": "0/-1", "above_valence_band_eV": 2.09, "below_conduction_band_eV": 0.38}]}, "ground_state": {"method": "r²SCAN+rVV10", "program": "our DFT code", "energy_above_hull_meV_per_atom": 0, "magnetic_order": "none"}, "notes_on_the_results": {"notes": ["VASP then ran DD-RSH-CAM on four of the defect's structures and on the perfect cell, with the atoms held. Those are the states that were stable in r²SCAN or might become so, and the hybrid hasn't tested any other charge. The valence-band top is the perfect cell's highest level, moved by r²SCAN's step from its k-point to the true top, and the gap of 2.5 eV is DD-RSH-CAM's by our DFT code. DD-RSH-CAM's share of exact exchange falls from 100% at short range to 15% at long range, which is the inverse of the crystal's electronic permittivity, and is half way between at 0.4 Å. Where a band edge is made of d levels whose shell isn't full, DD-RSH-CAM's gap can be far too wide: by 1 to 3 eV in the monoxides from MnO to NiO (Liu et al., 2020, J. Phys.: Condens. Matter 32, 015502). In our tests it is 0.7 eV too wide in TiO₂, whose shell is empty, and in LiCoO₂, whose cobalt has no moment, it is 6.5 eV where HSE06 gives 4.2. In our tests DD-RSH-CAM gives Cu₂O its measured gap, but makes those of CuCl, CuBr and CuI 0.5 to 0.8 eV too wide.", "As the Fermi level rises through the gap, the defect's charge goes from +1 to 0, then −1. (+1/0) lies 1.60 eV above the valence-band top and 0.87 eV below the conduction-band bottom. (0/−1) lies 2.09 eV above the valence-band top and 0.38 eV below the conduction-band bottom.", "At a charge of +1, it has 4 Se at 2.55 Å and 2 Nb at 3.01 Å, where Cu had 4 Se at 2.42 Å and 2 Nb at 2.82 Å. At a charge of 0, with one unpaired electron and 88% of the atoms' spin on one Nb, it has 4 Se at 2.50 to 2.58 Å and 1 Nb at 2.90 Å, where Cu had 4 Se at 2.42 Å and 2 Nb at 2.82 Å (of which 1 Nb is now 3.09 Å away). At a charge of −1, with two unpaired electrons and 70% of the atoms' spin on two Nb, it has 4 Se at 2.55 Å and 2 Nb at 2.97 Å, where Cu had 4 Se at 2.42 Å and 2 Nb at 2.82 Å.", "Where a closed shell's last filled and first empty orbitals lay close in energy and were at least partly localised, our DFT code relaxed it in r²SCAN+rVV10 both without spin and as a triplet. For the charge of −1, where they lay 0.09 eV apart, the triplet was then relaxed in VASP too, and there it lies 0.59 eV lower than the closed shell once the spread carriers have moved with the band edges (0.18 eV lower before), and so takes its place. Our DFT code then ran DD-RSH-CAM on both spins, each held at its own structure in r²SCAN+rVV10. The higher spin's energy is VASP's for the closed shell plus our DFT code's difference, and its atoms' spins are our DFT code's, by Hirshfeld's partition. In DD-RSH-CAM the triplet at −1 is 0.73 eV lower than the closed shell, and takes its place. No state with opposed spins and no net moment was sought.", "At a charge of −1 the extra electrons spread widely from each of the search's usual starting structures that settled in PBEsol, whose conduction band lies too low. So four distorted starting structures were relaxed again at a k-point where that band lies 0.18 eV higher. None gave a settled structure with those electrons localised in the gap. The triplet at that charge comes from a separate test. A DX centre isn't ruled out.", "Each charge's spin was chosen at a k-point that splits degenerate levels, and in PBEsol unless another came close there or a triplet was run as above, so a higher one may be the true one. Only the nearest neighbours are listed, so longer bonds may be left out."]}, "run_times": {"this_property": ["Our DFT code, r²SCAN DFPT permittivity and Born charges with their ground state (8 atoms, 5×5×5 k-mesh, further k-points of its own for the field's response): 19 s on 16 vCPUs (AMD EPYC).", "Our DFT code, RPA@r²SCAN dielectric matrix at one q-point with its ground state (8 atoms, 2 k-points, 803 empty bands, 150 eV screening cutoff): 17 s on 16 vCPUs (Intel Xeon).", "Our DFT code, DD-RSH-CAM single point (8 atoms, 5×5×5 k-mesh): 1.7 min on 16 vCPUs (Intel Xeon).", "Our DFT code, DD-RSH-CAM's screened stand-in single point with band energies (8 atoms, 5×5×5 k-mesh, bands at 8 k-points): 5.2 min on 16 vCPUs (Intel Xeon).", "Our DFT code, r²SCAN single point, 2 runs (8 atoms): 7 s (48 k-points) and 19 s (192 k-points) on 4 vCPUs (AMD EPYC).", "Our DFT code, r²SCAN single point with band energies, 2 runs (8 atoms, 48 k-points): 14 s (bands at 20 k-points) and 38 s (bands at 41 k-points) on 4 vCPUs.", "Our DFT code, HSE06 single point with band energies (8 atoms, 5×5×5 k-mesh, bands at 7 k-points): 2.3 min on 16 vCPUs (Intel Xeon).", "Our DFT code, r²SCAN single point with band energies (8 atoms, 5×5×5 k-mesh, bands at 4 k-points): 8 s on 4 vCPUs (AMD EPYC).", "Our DFT code, r²SCAN DFPT Γ-point phonons, permittivity and Born charges with their ground state (8 atoms, 5×5×5 k-mesh, further k-points of its own for the field's response): 36 s on 16 vCPUs (Intel Xeon).", "pydefect, finite-size charge corrections, 21 runs: 1 to 5 s each on 4 vCPUs (AMD EPYC), summing to 47 s.", "Our DFT code, r²SCAN+rVV10 relaxation of a supercell's atoms, to compare its spins, 2 runs (48 atoms, 1 k-point): 2.5 min (2 steps) and 5.2 min (spin-polarised, 3 steps) on 4 vCPUs (Intel Xeon).", "Our DFT code, DD-RSH-CAM single point of a supercell, to compare its spins, 2 runs (48 atoms, 1 k-point): 7.3 min and 14 min (spin-polarised) on 4 vCPUs (Intel Xeon).", "Its runs, timed or not, include those on the perfect crystal, and the semilocal search for the defect's structures."]}}